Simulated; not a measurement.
{"series": "added F (1 for each (1×1) cell), on bare (110) faces of the class: compound semiconductor", "what_changes": "the material, and with it the slab's cell and thickness", "about": "These values are gathered from the members' own records, and the series may have further members that aren't given here. A pair of members is compared in the methods that have both. The methods disagree on it if two put it in opposite orders, each by more than any stated margin, and it's otherwise too close to tell if one is within that margin. Signs are counted likewise. A percentage is null where the mean size is within the margin. Agreement between methods doesn't show that they're right.", "quantities": [{"quantity": "the mean energy of 1/2 F₂(g) → F(surface), in eV", "methods_and_checks": ["r²SCAN+rVV10, on the lowest structures that a search on learned potentials and DFT's relaxations found. A mean or a change counts from the starting surface. RPBE, rev-vdW-DF2 and HSE06 are single points on the r²SCAN+rVV10 structures and lattice, and of those only rev-vdW-DF2 has dispersion. The cell keeps the untreated lattice, so a modified layer can be strained. Energies have no zero-point, thermal or spin–orbit terms, and none is a barrier. Against measurements, r²SCAN+rVV10 overbound atoms on metals by a mean 12% of their bonds (28% for halogens), where RPBE erred by 5%, and its shifts of levels were off by 38%. Both missed our marks. No binding energy was checked on a semiconductor."], "members": [{"member": "bare GaAs(110), at 4.4 per nm²", "note": "Back bonds broken in the cell: 5. Added atoms that lie beneath a neighbour: 0. Atoms other than H, N, O, S and halogens that lie over 1.2 Å from the starting places that they best match: 2 As (up to 3.3 Å) and 1 Ga (up to 3.2 Å; 1 lifted by over 1.5 Å, and at most 1.6). New bonds among the surface's own atoms: 3 As–As and 1 As–Ga.", "r²SCAN+rVV10": -3.58, "RPBE": -3.19, "rev-vdW-DF2": -3.39, "HSE06": -3.43}, {"member": "bare InP(110), at 4.1 per nm²", "note": "Back bonds broken in the cell: 2. Added atoms that lie beneath a neighbour: 2. Atoms other than H, N, O, S and halogens that lie over 1.2 Å from the starting places that they best match: 1 P (up to 2.7 Å; 1 lifted by over 1.5 Å, and at most 1.8).", "r²SCAN+rVV10": -3.5, "RPBE": -3.03, "rev-vdW-DF2": -3.28, "HSE06": -3.34}], "agreement": {"margin": 0.03, "all methods": {"on_each_member's_sign": {"agree": 2, "disagree": 0}, "on_each_pair's_order": {"agree": 1, "disagree": 0}}, "RPBE against r²SCAN+rVV10": {"on_each_member's_sign": {"agree": 2, "disagree": 0}, "on_each_pair's_order": {"agree": 1, "disagree": 0}, "mean_difference": 0.43, "mean_absolute_difference_as_percent_of_the_mean_size": 12.1, "mean_absolute_difference_in_changes_between_members_as_percent_of_their_mean_size": 100.0}, "rev-vdW-DF2 against r²SCAN+rVV10": {"on_each_member's_sign": {"agree": 2, "disagree": 0}, "on_each_pair's_order": {"agree": 1, "disagree": 0}, "mean_difference": 0.205, "mean_absolute_difference_as_percent_of_the_mean_size": 5.8, "mean_absolute_difference_in_changes_between_members_as_percent_of_their_mean_size": 37.5}, "HSE06 against r²SCAN+rVV10": {"on_each_member's_sign": {"agree": 2, "disagree": 0}, "on_each_pair's_order": {"agree": 1, "disagree": 0}, "mean_difference": 0.155, "mean_absolute_difference_as_percent_of_the_mean_size": 4.4, "mean_absolute_difference_in_changes_between_members_as_percent_of_their_mean_size": 12.5}}}, {"quantity": "the rise of the vacuum level over the slab's inside, in eV", "methods_and_checks": ["r²SCAN+rVV10, on the lowest structures that a search on learned potentials and DFT's relaxations found. A mean or a change counts from the starting surface. RPBE, rev-vdW-DF2 and HSE06 are single points on the r²SCAN+rVV10 structures and lattice, and of those only rev-vdW-DF2 has dispersion. The cell keeps the untreated lattice, so a modified layer can be strained. Energies have no zero-point, thermal or spin–orbit terms, and none is a barrier. Against measurements, r²SCAN+rVV10 overbound atoms on metals by a mean 12% of their bonds (28% for halogens), where RPBE erred by 5%, and its shifts of levels were off by 38%. Both missed our marks. No binding energy was checked on a semiconductor. A rebuilt layer's shift of levels depends on the structure that its search ended in, which all the methods share. In 76 such layers a second search moved it by a mean 22% (0.24 eV) in r²SCAN+rVV10, and by up to 2 eV, with a change of sign. It moved 78 plain overlayers' shifts by a mean 4%, and seven of those by 0.05 to 0.5 eV."], "members": [{"member": "bare GaAs(110), at 4.4 per nm²", "r²SCAN+rVV10": 1.23, "RPBE": 1.21, "rev-vdW-DF2": 1.22, "HSE06": 1.29}, {"member": "bare InP(110), at 4.1 per nm²", "r²SCAN+rVV10": 0.05, "RPBE": 0.06, "rev-vdW-DF2": 0.09, "HSE06": 0.08}], "agreement": {"margin": 0.03, "all methods": {"on_each_member's_sign": {"agree": 2, "disagree": 0}, "on_each_pair's_order": {"agree": 1, "disagree": 0}}, "RPBE against r²SCAN+rVV10": {"on_each_member's_sign": {"agree": 2, "disagree": 0}, "on_each_pair's_order": {"agree": 1, "disagree": 0}, "mean_difference": -0.005, "mean_absolute_difference_as_percent_of_the_mean_size": 2.3, "mean_absolute_difference_in_changes_between_members_as_percent_of_their_mean_size": 2.5}, "rev-vdW-DF2 against r²SCAN+rVV10": {"on_each_member's_sign": {"agree": 2, "disagree": 0}, "on_each_pair's_order": {"agree": 1, "disagree": 0}, "mean_difference": 0.015, "mean_absolute_difference_as_percent_of_the_mean_size": 3.9, "mean_absolute_difference_in_changes_between_members_as_percent_of_their_mean_size": 4.2}, "HSE06 against r²SCAN+rVV10": {"on_each_member's_sign": {"agree": 2, "disagree": 0}, "on_each_pair's_order": {"agree": 1, "disagree": 0}, "mean_difference": 0.045, "mean_absolute_difference_as_percent_of_the_mean_size": 7.0, "mean_absolute_difference_in_changes_between_members_as_percent_of_their_mean_size": 2.5}}}]}